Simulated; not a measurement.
{"film": "amorphous In–Ga oxide (In:Ga = 3:1)", "defect": "an oxygen vacancy", "method": "Plane-wave PAW DFT in VASP 6.6.1, with the potentials In_d, Ga_d_GW, Zn, O and H, at 450 eV, in a periodic amorphous cell of about 72 metal atoms, made self-consistent at the one k-point (¼, ¼, ¼). Each run begins with a rough one in PBEsol, which in a charged cell gives a BRMIX warning, as it starts from neutral atoms. Every run is a single point at a structure that r²SCAN relaxed in our DFT code, in a cell that a learned potential had quenched. A defect's structure is a minimum from a search about one site. It needn't be the lowest there, nor its charge the stable one. The cell has one defect for about 100 O, and a uniform background cancels any charge. Its O are matched to the perfect film's by the least movement, which also names any vacant site, and a distance from the defect is from the nearest of that site and its H. r²SCAN and LAK are meta-GGAs, and HSE06 is a screened hybrid. A quadrupole coupling, as NMR sees it, is C_Q = eQV_zz/h, where V_zz is the largest principal value in size of the electric field gradient at the nucleus, with the atoms at rest and no spin. η is that tensor's asymmetry, from 0 to 1, and near 1 the sign of C_Q means little. Q is 2.85783 for ²H, −25.58 for ¹⁷O, 772 for ¹¹⁵In, 107 for ⁷¹Ga and 122 for ⁶⁷Zn, in mb (Pyykkö, Mol. Phys. 116, 1328, 2018), the last good to 8%. The cores are frozen, so their polarisation is left out. The atoms described are any H, any hydroxyl's O, the nearest metal to any H on metal and, where electrons are trapped, the nearby metal or pair of metals whose spheres gain most s electrons in r²SCAN. Beside an H, those must also match the metals that hold the electrons in our DFT code. If that leaves no O or no metal, the most changed one is added, which is that within 4 Å whose 1s level the defect moves most, up or down. In, Ga and Zn count as bonded to O within 2.65, 2.35 and 2.5 Å, and to H within 2.45, 2.2 and 2.25, and H to O within 1.3.", "film's_making": "The film is modelled by 8 cubic, periodic and stoichiometric cells of 180 atoms, with no surface and no hydrogen of their own. A learned potential cooled each from a melt, at 10 K/ps from 1,900 to 700 K, at no pressure. r²SCAN relaxed the cells to zero pressure, though a cube keeps a shear stress of about 1 GPa, and aged them: it put a vacancy (neutral, and +2) or a proton at each O, or a hydride beside each metal atom, relaxed, undid that and relaxed again, and kept any form that was over 0.04 eV lower with no O–O or metal–metal bond. A wider search can still find lower ones. A sputtered or ALD film isn't made so, and its structure may differ.", "known_errors": "Against PySCF's r²SCAN with all electrons in 11 small molecules, the gradients at In, Ga and Zn were on average 10 to 12% too small with the usual potentials, and 2 to 4% with semicore ones, which free the next s and p shells. With either they were about 4% too small at O, and 3% too large at H. In four cells of amorphous InGaZnO₄, semicore potentials raised In's by 10%, Ga's by 9% and Zn's by 4%. No value here is corrected for that. In five defects' cells with the usual potentials, a cutoff of 600 eV or four k-points moved an element's in r²SCAN by under 1% on average. No larger cell was tried, and no second code has repeated a film.", "lab_check": "Against seven measured couplings of Zn, Ga and O in crystalline oxides and hydroxides, r²SCAN's median miss was 20%, which misses our bar of 15%, LAK's 20% and HSE06's 18%. r²SCAN's were 20 to 26% too small at three Ga, 43% at the one Zn, and up to 17% too large at three O. With semicore potentials, which we tried afterwards, its median miss was 18%. We found none at In or H, or in a film.", "series": "Quadrupole couplings: oxygen vacancies in amorphous In–Ga oxide (In:Ga = 3:1)", "cell": {"name": "cell 7, site 162", "atoms_with_no_defect": "In54 Ga18 O108", "side_Å": 13.26, "film's_density_g/cm³": 6.51}, "charge": "+2", "metals_about_the_vacant_site_in_the_perfect_film": "In2Ga", "atoms_within_4_Å_of_the_defect_or_described_below,_by_their_numbers_in_this_cell,_xyz_in_Å": "the vacant site: 0.00 0.00 0.00; O 108: -0.70 1.09 1.09; Ga 58: -1.00 1.70 -0.62; In 48: 1.25 1.01 1.89; O 125: -1.39 0.77 -2.18; In 53: 1.04 -1.53 -1.99; O 72: -0.83 -2.42 -1.47; O 76: 2.54 -0.74 1.49; In 8: -2.47 -1.78 -0.29; O 95: 2.19 0.47 -2.21; O 178: -3.15 0.10 -0.10; O 164: 0.24 3.03 -0.93; In 25: -1.64 0.04 2.77; O 74: 0.57 -3.09 0.88; O 123: 0.39 -0.30 3.25; O 141: 2.69 1.85 0.71; O 103: -2.22 -1.81 1.75; Ga 65: 2.31 -2.56 0.79; O 102: 2.67 -2.26 -0.99; O 130: -2.58 2.78 -0.70", "about_this_form": ["A wider search in r²SCAN has since found a lower form at this site and charge."], "nuclei": [{"nucleus": "¹⁷O of atom 178", "is": "the most changed O within 4 Å", "neighbours_(and_how_many_O_each_metal_has)": "In at 2.02 Å (4 O), In at 2.10 Å (5 O), In at 2.12 Å (6 O)", "from_the_defect_Å": 3.16, "in_the_perfect_film": "In at 2.07 Å (4 O), Ga at 2.11 Å (6 O), In at 2.17 Å (6 O), In at 2.21 Å (5 O)", "moved_from_there_Å": 0.24, "in_the_perfect_film_in_r²SCAN": {"C_Q_MHz": 2.23, "η": 0.21}, "C_Q_MHz": {"r²SCAN": 3.41, "LAK": 3.13, "HSE06": 3.63}, "η": {"r²SCAN": 0.73, "LAK": 0.79, "HSE06": 0.7}}, {"nucleus": "¹¹⁵In of atom 53", "is": "the most changed metal within 4 Å", "neighbours": "O at 2.04, 2.05, 2.14 and 2.31 Å; nearest metal Ga at 3.09 Å", "from_the_defect_Å": 2.71, "in_the_perfect_film": "O at 2.11, 2.11, 2.12, 2.21 and 2.38 Å; nearest metal Ga at 3.12 Å", "moved_from_there_Å": 0.61, "in_the_perfect_film_in_r²SCAN": {"C_Q_MHz": 160, "η": 0.94}, "C_Q_MHz": {"r²SCAN": 458, "LAK": 448, "HSE06": 485}, "η": {"r²SCAN": 0.62, "LAK": 0.63, "HSE06": 0.62}}], "other_atoms_within_4_Å": {"columns": "the atom (and its neighbours), its distance from the defect in Å, C_Q in MHz in the perfect film in r²SCAN, the same here in r²SCAN, LAK and HSE06, and η here in r²SCAN", "rows": ["O 108 (In2Ga, was In3Ga) 1.69 -1.92 4.49 4.13 4.78 0.77", "Ga 58 (4 O, was 6 O) 2.07 -11.7 17.4 17.5 18.2 0.72", "In 48 (5 O, was 6 O) 2.49 -229 -278 -277 -293 0.47", "O 125 (In2Ga, was In3Ga) 2.70 4.10 5.00 4.71 5.25 0.94", "O 72 (In4) 2.95 3.38 -5.03 4.77 -5.27 0.97", "O 76 (In3Ga) 3.03 2.22 2.12 1.94 2.24 0.63", "In 8 (4 O) 3.06 -242 -226 -222 -241 0.27", "O 95 (InGa2, was In2Ga2) 3.15 1.76 4.11 3.85 4.32 0.69", "O 164 (InGa2) 3.18 5.06 5.46 5.16 5.61 0.17", "In 25 (6 O) 3.21 185 -196 -195 -208 0.67", "O 74 (In2Ga) 3.26 5.06 4.95 4.63 5.21 0.69", "O 123 (In3) 3.29 3.22 2.99 2.86 3.11 0.43", "O 141 (In2Ga) 3.34 5.44 5.26 4.84 5.52 0.35", "O 103 (In4) 3.35 -1.45 -1.14 -1.00 -1.28 0.91", "Ga 65 (4 O) 3.54 23.6 24.3 24.5 25.3 0.47", "O 102 (In2Ga) 3.64 5.36 5.94 5.57 6.17 0.52", "O 130 (In3Ga) 3.86 3.26 2.58 2.47 2.68 0.93"]}, "run_times": ["r²SCAN ground state, with core levels and field gradients, in VASP, 2 runs (179 to 180 atoms): 654 to 1,158 s each on 16 vCPUs (AMD EPYC, Intel Xeon).", "LAK ground state, with core levels and field gradients, in VASP (179 atoms): 892 s on 16 vCPUs (Intel Xeon).", "HSE06 ground state, with core levels and field gradients, in VASP (179 atoms): 2,982 s on 16 vCPUs (AMD EPYC)."]}